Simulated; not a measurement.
{"formula": "K4ReN3", "space_group": "C2/c", "property": "relaxed structure and formation energy", "method": {"name": "r²SCAN", "program": "dft", "known_error": "On compounds other than oxides and halides in our tests, it missed measured formation enthalpies by 0.06 eV per atom and volumes by 1.6% on average. Its competing phases and elements may have used any of our builds. Put on one zero, their energies agreed within 0.13 meV per atom in nine of ten, but about one magnetic run in fifty ended in another state."}, "notes": ["The values with spin–orbit coupling rest on a further run, with no atom moved. All the others leave it out.", "The hull is built from a list of measured and predicted phases of these elements, in the same method. Most of those were relaxed by a learned potential and then loosely by DFT, which in a few left the potential's cell as it was.", "In our tests the cohesive energies of 22 transition metals missed by 0.4 eV per atom on average, and a compound carries its elements' errors in proportion.", "A label such as K1 counts that element's sites, in the structure's order.", "The formation energy is relative to bcc K, hcp Re and N₂ molecules.", "The gap in r²SCAN is typically 20 to 30% too narrow, by our tests."], "structure": {"cell": {"a": 11.813, "b": 6.864, "c": 10.156, "beta": 118.63}, "sites": [["K", "8f", 0.0891, 0.1707, 0.4618], ["K", "8f", 0.2222, 0.3672, 0.134], ["Re", "4e", 0, 0.6151, 0.25], ["N", "4e", 0, 0.8771, 0.25], ["N", "8f", 0.1517, 0.4872, 0.3405]], "relaxed_in": "r²SCAN", "before_relaxation": {"source": "a guess, made by putting other elements into another crystal's structure, and relaxing or resizing it with learned potentials", "space_group": "Cc", "cell": {"a": 11.962, "b": 6.757, "c": 9.951, "beta": 117.69}, "sites": [["K", "4a", 0, 0.1385, 0], ["K", "4a", 0.1231, 0.3598, 0.6795], ["K", "4a", 0.1957, 0.1599, 0.4122], ["K", "4a", 0.3066, 0.3116, 0.0705], ["Re", "4a", 0.4114, 0.1198, 0.7928], ["N", "4a", 0.0561, 0.4816, 0.8934], ["N", "4a", 0.2593, 0.0019, 0.2065], ["N", "4a", 0.4223, 0.3688, 0.7369]]}}, "values": {"formation_energy_eV_per_atom": -0.39, "energy_above_hull_meV_per_atom": 22, "cohesive_energy_eV_per_atom": 3.55, "band_gap_eV": 2.92, "gap_is_direct": false, "least_direct_gap_eV": 2.94, "density_g_per_cm3": 3.53, "volume_Å3_per_atom": 22.59, "magnetic_order": "none", "formation_energy_with_spin_orbit_eV_per_atom": -0.382, "band_gap_with_spin_orbit_eV": 2.86, "least_direct_gap_with_spin_orbit_eV": 2.88, "dimensions_of_bonding": 3, "is_polar": false, "nearest_neighbours_Å": {"Re–N": 1.8, "K–N": 2.73}, "neighbours": {"K1": "4 N (3 at 2.76 to 2.95 and 1 at 3.57 Å) and 6 K at 3.48 to 3.66 Å [1 more N at 3.72 Å]", "K2": "4 N at 2.73 to 2.95 Å [KN₄, with angles of 64 to 131°]", "Re": "3 N at 1.80 Å [ReN₃ trigonal plane]", "N1": "1 Re at 1.80 Å and 6 K (2 at 2.76, 2 at 2.91 and 2 at 3.57 Å)", "N2": "1 Re at 1.80 Å and 5 K at 2.73 to 2.95 Å"}, "shortest_distances_of_other_pairs_Å": {"K–Re": 3.38}, "lowest_mixture_of_other_formulas": [{"formula": "K3ReN3", "space_group": "P2_1/c", "share_of_atoms": 0.875, "formation_energy_eV_per_atom": -0.47, "structure_is_from": "Alexandria"}, {"formula": "K", "share_of_atoms": 0.125}], "energy_above_that_mixture_meV_per_atom": 22}, "notes_on_the_results": {"notes": ["DFT reaches this structure both by itself and after a learned potential has taken the relaxation's first steps. No distortion of lower symmetry was looked for, except any that an order of spins or orbitals brings, so the crystal may be unstable against one.", "The crystal's relaxation began in space group Cc with 16 atoms in the primitive cell, and ended within 0.03 Å of the higher symmetry of space group C2/c.", "No other structure of this formula was found to lie lower.", "No moments survive from a start with parallel spins.", "The band gap is indirect, from a point near k = (0, 0.4, 0) to Γ. The least direct gap lies at Γ. Here k is in the reciprocal axes of the conventional cell."]}, "run_times": {"relaxation_and_ground_state": ["The learned potential PET-MAD, first guess at the structure, which DFT may not use (16 atoms): 13 s on 4 vCPUs (AMD EPYC).", "r²SCAN single point, 3 runs (16 atoms): from 12 s (18 k-points) to 41 s (30 k-points, spin-polarised) on 4 vCPUs (Intel Xeon), summing to 87 s.", "r²SCAN relaxation, 2 runs (16 atoms): 11 s (120 k-points, 2 steps) and 21 s (30 k-points, 7 steps) on 16 vCPUs (Intel Xeon).", "r²SCAN relaxation (16 atoms, 18 k-points, 7 steps): 36 s on 4 vCPUs (Intel Xeon).", "r²SCAN single point with band energies (16 atoms, 30 k-points, bands at 48 k-points): 28 s on 16 vCPUs (Intel Xeon).", "r²SCAN single point with band energies (16 atoms, 30 k-points, bands at 13 k-points): 27 s on 4 vCPUs (Intel Xeon).", "r²SCAN+SOC single point with band energies (16 atoms, 18 k-points, bands at 11 k-points): 29 s on 16 vCPUs (Intel Xeon).", "Together these used 35 vCPU-minutes."]}}